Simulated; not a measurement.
{"formula": "Rb4SnSiSe6", "space_group": "P1", "property": "electric field gradients and quadrupole couplings", "method": {"name": "r²SCAN+rVV10", "program": "dft", "known_error": "In our tests on 74 crystals, 83 quadrupole couplings of various elements lay typically 10% from the measured ones, and within 25% four times in five, though small ones can be far off."}, "notes": ["The gradients are for atoms at rest. Vzz is the tensor's principal value of largest size. A coupling is the size of eQVzz/h, for the isotope's tabulated quadrupole moment Q (Stone, IAEA, INDC(NDS)-0833, 2021). A site's number counts its element's sites in the structure's order.", "Spin–orbit coupling is left out, which can move the gradients at and beside Sn. In our tests it moved some heavy elements' by next to nothing, and Bi's in Bi₂Se₃ by over half.", "The remaining notes are on the crystal's structure and ground state.", "The gap in r²SCAN+rVV10 is typically 20 to 30% too narrow, by our tests."], "caution": "Some of these results are doubtful; see the notes after them.", "values": {"sites": {"Rb1": {"Vzz_1e21_V_per_m2": 2.51, "asymmetry": 0.37, "Vzz_axis": "at 38° to its shortest bond (to Se)", "isotope": "87Rb", "quadrupole_coupling_size_MHz": 8.11, "highest_NQR_line_MHz": 4.15}, "Rb2": {"Vzz_1e21_V_per_m2": 3.41, "asymmetry": 0.35, "Vzz_axis": "at 56° to its shortest bond (to Se)", "isotope": "87Rb", "quadrupole_coupling_size_MHz": 11.0, "highest_NQR_line_MHz": 5.61}, "Rb3": {"Vzz_1e21_V_per_m2": 3.31, "asymmetry": 0.55, "Vzz_axis": "at 50° to its shortest bond (to Se)", "isotope": "87Rb", "quadrupole_coupling_size_MHz": 10.7, "highest_NQR_line_MHz": 5.6}, "Rb4": {"Vzz_1e21_V_per_m2": 2.25, "asymmetry": 0.96, "Vzz_axis": "at 49° to its shortest bond (to Se)", "isotope": "87Rb", "quadrupole_coupling_size_MHz": 7.26, "highest_NQR_line_MHz": 4.15}, "Sn": {"Vzz_1e21_V_per_m2": -12.1, "asymmetry": 0.84}, "Si": {"Vzz_1e21_V_per_m2": -3.16, "asymmetry": 0.79}, "Se1": {"Vzz_1e21_V_per_m2": 29.9, "asymmetry": 0.16}, "Se2": {"Vzz_1e21_V_per_m2": -29.6, "asymmetry": 0.49}, "Se3": {"Vzz_1e21_V_per_m2": 30.8, "asymmetry": 0.11}, "Se4": {"Vzz_1e21_V_per_m2": 38.9, "asymmetry": 0.1}, "Se5": {"Vzz_1e21_V_per_m2": -29.5, "asymmetry": 0.5}, "Se6": {"Vzz_1e21_V_per_m2": 37.5, "asymmetry": 0.16}}}, "structure": {"cell": {"a": 7.11, "b": 7.703, "c": 8.907, "alpha": 73.39, "beta": 70.14, "gamma": 65.38}, "sites": [["Rb", "1a", 0, 0, 0], ["Rb", "1a", 0.1776, 0.3966, 0.2581], ["Rb", "1a", 0.4266, 0.7525, 0.4467], ["Rb", "1a", 0.7414, 0.6563, 0.8164], ["Sn", "1a", 0.7145, 0.1483, 0.4442], ["Si", "1a", 0.4498, 0.2631, 0.8177], ["Se", "1a", 0.257, 0.5683, 0.8531], ["Se", "1a", 0.3382, 0.1781, 0.6342], ["Se", "1a", 0.4657, 0.0328, 0.0365], ["Se", "1a", 0.701, 0.4028, 0.2023], ["Se", "1a", 0.796, 0.2497, 0.6629], ["Se", "1a", 0.9242, 0.8082, 0.4091]], "relaxed_in": "r²SCAN+rVV10", "starting_structure": "a calculated one from the Open Quantum Materials Database"}, "ground_state": {"method": "r²SCAN+rVV10", "program": "dft", "energy_above_hull_meV_per_atom": 5, "magnetic_order": "none"}, "notes_on_the_results": {"notes": ["Where the asymmetry is near 1, Vzz's sign and axis say little."]}, "run_times": {"this_property": ["r²SCAN+rVV10 single point with electric field gradients (12 atoms, 120 k-points): 27 s on 16 vCPUs (Intel Xeon)."]}}